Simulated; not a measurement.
{"material": "amorphous SiO₂/largely crystalline HfO₂ with an oxide layer of 50% Al and 50% Sc", "family": "dipole layers between amorphous silica and largely crystalline hafnia", "design": {"dopant": "Sc", "codopant": "Al", "share": 50}, "added_cations_1e14_per_cm2": {"Al": 3.63, "Sc": 3.63}, "method": "Learned potentials made this structure. NEP89 quenched the two films, and PET-MAD relaxed them, and then, with every mass set to 25 u, melted the middle of the stack at 5000 K, held it at 3200 K for 4.5 ps, cooled it to 1400 K in 9 ps and then to 100 K, and relaxed it. r²SCAN at 500 eV (PAW, Γ point, dipole correction) then relaxed it for up to 12 steps, towards 0.12 eV/Å. Atoms tagged 0 stayed where the potentials put them, and those tagged 2 moved as one body. The undoped stacks' and crystalline oxides' values were calculated beforehand in the DFT code, with the same PAW files. A threshold shift is the vacuum step of a blank, which is the same stack with a layer of HfO₂, less this stack's.", "check_against_measurements": "This method missed its check: for six elements, differences between mean shifts were 0.32 V off, where 0.25 was allowed and predicting no change gives 0.44. That supports a large change's direction, and not its size. The other quantities are unchecked. Measured with Al alone, in other stacks: +40 mV for each 10¹⁴/cm² (Suarez-Segovia et al., IEEE Electron Device Letters), and +0.12 V for 0.56 nm of its oxide (Zheng et al., IEEE Transactions on Electron Devices, 2022). Measured with Sc alone, in other stacks: −0.05 V for a whole film of its oxide, with fixed charge taken out (Adachi et al., ECS Transactions 11(4), 157, 2007).", "limits": "There is no silicon channel, gate metal or fixed charge, and the layer was put at the interface by hand. The potentials have no explicit long-range electrostatics. PET-MAD's energies favour large dipoles more than r²SCAN's do, so it probably exaggerates differences between layers. The slab's free faces can set its gap. The melt's height is fixed by an assumed volume for each oxide, which the added thickness mostly repeats.", "note": "This is one small glass. Its step scatters from glass to glass by 0.6 to 1.2 V, depending on the layer, so only the mean of many is a prediction. A state's shares are as the DFT code divides it among the atoms, and another division would give other shares.", "zero_of_the_shifts": "The blank only adds HfO₂ to HfO₂, which should shift nothing, yet its vacuum step lies 0.26 ± 0.05 V from that of the stack with no layer, for an unknown cause. So the zero of these shifts is unsure by about that much, and those from the blank were mostly more negative than the measured ones. This layer's mean shift is negative from the blank and positive from the stack with no layer, so the calculation doesn't show which way it moves a threshold.", "threshold_shift_of_all_cells_V": {"mean": -0.108, "standard_error": 0.071, "cells": 127, "mean_from_the_stack_with_no_layer": 0.156}, "r2SCAN": {"vacuum_step_hafnia_less_silica_eV": -2.195, "slab_gap_eV": 3.825, "highest_filled_state_shares": {"O": 0.95, "Si": 0.03, "Hf": 0.0, "Sc": 0.02, "Al": 0.0}, "lowest_empty_state_shares": {"O": 0.37, "Si": 0.0, "Hf": 0.56, "Sc": 0.06, "Al": 0.01}, "threshold_shift_V": 0.37, "largest_force_left_eV_per_angstrom": 0.076, "dopants": {"Al": {"effective_coordination_number": 3.87, "oxygen_bond_angstrom": 1.754, "share_of_its_oxygens_on_Si": 0.6, "share_of_its_oxygens_on_Hf": 0.4}, "Sc": {"effective_coordination_number": 4.35, "oxygen_bond_angstrom": 2.033, "share_of_its_oxygens_on_Si": 0.47, "share_of_its_oxygens_on_Hf": 0.53}}, "Si_O_Si_bridges": 41, "oxygens_on_one_Si": 14, "O_O_bonds": 0}, "structure_from_the_learned_potentials": {"cell_angstrom": [10.5, 10.5, 29.0], "elements": "O Si O O O O O O Si Si O O O Si O O O Si O O Si O O O Si Si O Si Si Si Si O O O O O O Si Si O Si O Si O O O O O Si Si O O O Si O O O Si O O Si O Si O O Si Si O O O O O Hf O O O Hf O O O O O O O O O Hf O Hf O O O O O O O Hf O O O O O Hf O Hf O O O Hf O Hf Hf Hf O O O Hf O Hf Hf O O O Hf Hf O Hf O Hf O O Hf O O O Hf O Hf Hf Hf O Hf O O Sc O O Sc O O Sc Al O O Al O Al Al O Sc O O O O", "tags": "11000011000111110101000110110001100010001001010111000100100101010110100021211122221122221212212211122111121222221212111121122122212211111212211111111111111111111111", "positions_angstrom": [[7.962, 7.954, 12.641], [0.839, 1.053, 9.555], [7.84, 9.416, 5.947], [8.157, 5.403, 7.736], [1.144, 0.239, 6.194], [3.814, 4.537, 5.934], [9.61, 8.413, 10.368], [6.778, 0.914, 9.977], [5.002, 1.686, 6.469], [2.759, 5.348, 6.897], [5.724, 2.92, 5.723], [9.107, 10.178, 11.998], [7.0, 8.967, 10.543], [6.049, 9.997, 9.732], [7.303, 6.819, 15.032], [3.459, 6.53, 12.302], [7.448, 3.324, 9.245], [7.472, 6.598, 13.367], [1.737, 1.59, 8.316], [3.02, 9.666, 12.612], [8.158, 5.497, 6.109], [0.932, 2.723, 5.996], [3.029, 6.828, 6.315], [9.069, 4.726, 10.355], [0.439, 8.029, 14.869], [9.995, 9.21, 8.999], [8.558, 5.516, 12.942], [9.027, 4.259, 11.98], [6.322, 9.556, 6.513], [4.019, 7.942, 6.931], [8.679, 4.283, 8.786], [5.126, 5.716, 10.354], [4.124, 6.461, 19.691], [1.177, 5.092, 6.796], [6.14, 9.698, 8.131], [0.122, 8.522, 5.951], [3.918, 7.772, 14.581], [4.744, 5.787, 8.793], [5.435, 4.437, 6.178], [9.903, 0.354, 9.049], [4.756, 5.635, 11.929], [5.652, 0.36, 5.853], [0.051, 3.935, 6.574], [5.212, 2.915, 10.404], [9.838, 3.474, 7.968], [4.525, 10.085, 10.383], [8.956, 8.503, 7.987], [1.813, 10.472, 10.374], [2.908, 6.674, 13.825], [6.23, 2.309, 9.359], [4.578, 7.365, 8.368], [5.369, 8.294, 6.099], [9.338, 4.465, 5.62], [9.401, 10.461, 13.563], [8.583, 6.984, 5.708], [2.973, 9.179, 6.84], [0.475, 2.213, 10.551], [1.333, 9.26, 6.797], [5.412, 1.902, 8.014], [3.236, 1.593, 11.782], [9.041, 8.372, 6.365], [9.842, 9.094, 14.345], [1.845, 1.586, 6.696], [1.66, 9.054, 15.507], [5.596, 4.886, 7.74], [3.182, 0.02, 11.254], [8.399, 8.859, 11.37], [3.397, 1.702, 6.286], [1.427, 7.363, 13.741], [3.217, 5.222, 8.48], [0.969, 8.95, 8.354], [6.674, 5.241, 5.479], [6.501, 7.858, 23.094], [3.941, 2.308, 19.77], [10.458, 6.12, 23.468], [9.579, 9.576, 19.79], [10.327, 4.428, 19.394], [9.168, 2.689, 19.838], [2.4, 9.616, 23.515], [5.204, 9.607, 23.464], [2.718, 4.36, 21.691], [10.499, 4.371, 21.505], [1.248, 5.88, 19.157], [1.673, 8.099, 18.14], [2.4, 6.11, 23.509], [7.974, 0.861, 21.704], [6.5, 0.859, 23.091], [7.646, 9.612, 23.521], [5.384, 8.108, 19.352], [0.005, 0.862, 21.508], [7.123, 4.632, 17.047], [10.45, 2.623, 23.459], [2.724, 0.861, 21.7], [9.262, 7.892, 17.826], [5.255, 7.852, 21.506], [7.977, 7.865, 21.71], [5.332, 0.843, 19.433], [3.991, 10.344, 15.384], [8.039, 0.588, 14.089], [5.247, 4.357, 21.498], [2.394, 2.615, 23.51], [4.138, 8.27, 17.615], [10.33, 0.979, 19.366], [4.149, 0.657, 17.748], [2.686, 2.286, 18.128], [0.007, 7.877, 21.515], [8.952, 0.874, 17.848], [7.971, 4.367, 21.698], [3.838, 6.11, 21.981], [7.641, 2.612, 23.51], [9.089, 6.115, 21.994], [1.25, 4.364, 23.088], [5.512, 0.978, 16.087], [5.253, 0.854, 21.503], [4.159, 9.629, 19.885], [5.203, 6.103, 23.46], [2.981, 6.359, 18.12], [9.47, 4.652, 17.586], [0.046, 7.707, 19.362], [8.495, 6.317, 16.775], [5.199, 2.61, 23.457], [3.196, 4.269, 18.058], [1.005, 2.777, 18.996], [1.256, 7.865, 23.098], [1.251, 0.864, 23.093], [1.641, 0.268, 18.81], [3.84, 9.611, 21.987], [7.646, 6.108, 23.519], [9.084, 2.616, 21.985], [6.286, 2.114, 18.042], [10.456, 9.623, 23.479], [3.834, 2.611, 21.98], [6.679, 9.741, 19.408], [4.683, 5.906, 16.834], [6.757, 7.449, 17.812], [8.374, 2.776, 17.044], [9.287, 6.164, 19.903], [6.496, 4.36, 23.086], [2.565, 9.786, 17.286], [9.093, 9.616, 21.999], [2.725, 7.863, 21.703], [5.268, 4.106, 17.494], [2.932, 5.355, 14.712], [2.02, 2.691, 14.239], [3.668, 3.599, 14.437], [7.973, 3.083, 12.456], [6.002, 6.143, 12.83], [8.004, 9.512, 17.948], [0.197, 0.973, 13.736], [4.396, 2.866, 16.219], [1.101, 2.376, 12.354], [7.275, 2.125, 13.741], [4.312, 4.155, 12.507], [9.881, 2.603, 15.877], [4.735, 2.503, 11.968], [1.816, 1.233, 16.528], [0.801, 1.865, 15.22], [3.105, 9.342, 14.285], [7.063, 2.352, 15.555], [5.525, 7.71, 16.149], [6.529, 9.824, 16.522], [5.486, 2.015, 13.516], [0.006, 3.924, 12.501], [10.16, 6.876, 15.676]]}, "structure_after_r2SCAN": {"cell_angstrom": [10.5, 10.5, 29.0], "elements": "O Si O O O O O O Si Si O O O Si O O O Si O O Si O O O Si Si O Si Si Si Si O O O O O O Si Si O Si O Si O O O O O Si Si O O O Si O O O Si O O Si O Si O O Si Si O O O O O Hf O O O Hf O O O O O O O O O Hf O Hf O O O O O O O Hf O O O O O Hf O Hf O O O Hf O Hf Hf Hf O O O Hf O Hf Hf O O O Hf Hf O Hf O Hf O O Hf O O O Hf O Hf Hf Hf O Hf O O Sc O O Sc O O Sc Al O O Al O Al Al O Sc O O O O", "tags": "11000011000111110101000110110001100010001001010111000100100101010110100021211122221122221212212211122111121222221212111121122122212211111212211111111111111111111111", "positions_angstrom": [[8.024, 8.286, 12.672], [0.768, 1.141, 9.527], [7.84, 9.416, 5.947], [8.157, 5.403, 7.736], [1.144, 0.239, 6.194], [3.814, 4.537, 5.934], [9.597, 8.521, 10.413], [6.786, 0.976, 9.973], [5.002, 1.686, 6.469], [2.759, 5.348, 6.897], [5.724, 2.92, 5.723], [9.066, 10.506, 11.846], [6.967, 9.076, 10.557], [6.037, 10.083, 9.692], [7.416, 7.094, 14.895], [3.488, 6.618, 12.244], [7.448, 3.324, 9.245], [7.564, 6.872, 13.254], [1.737, 1.59, 8.316], [3.159, 9.829, 12.415], [8.158, 5.497, 6.109], [0.932, 2.723, 5.996], [3.029, 6.828, 6.315], [9.107, 4.928, 10.225], [0.537, 8.472, 14.641], [9.995, 9.21, 8.999], [8.629, 5.81, 12.77], [9.142, 4.556, 11.833], [6.322, 9.556, 6.513], [4.019, 7.942, 6.931], [8.679, 4.283, 8.786], [5.166, 5.75, 10.347], [4.283, 7.029, 19.254], [1.177, 5.092, 6.796], [6.14, 9.698, 8.131], [0.122, 8.522, 5.951], [4.012, 8.178, 14.337], [4.744, 5.787, 8.793], [5.435, 4.437, 6.178], [9.903, 0.354, 9.049], [4.852, 5.8, 11.921], [5.652, 0.36, 5.853], [0.051, 3.935, 6.574], [5.225, 2.998, 10.427], [9.838, 3.474, 7.968], [4.481, 10.254, 10.199], [8.956, 8.503, 7.987], [1.752, 10.629, 10.386], [2.904, 7.127, 13.668], [6.206, 2.354, 9.361], [4.578, 7.365, 8.368], [5.369, 8.294, 6.099], [9.338, 4.465, 5.62], [9.547, 10.89, 13.344], [8.583, 6.984, 5.708], [2.973, 9.179, 6.84], [0.376, 2.371, 10.433], [1.333, 9.26, 6.797], [5.412, 1.902, 8.014], [3.266, 1.789, 11.69], [9.041, 8.372, 6.365], [9.956, 9.549, 14.153], [1.845, 1.586, 6.696], [1.769, 9.481, 15.267], [5.596, 4.886, 7.74], [3.194, 0.226, 11.107], [8.395, 9.113, 11.34], [3.397, 1.702, 6.286], [1.475, 7.859, 13.438], [3.217, 5.222, 8.48], [0.969, 8.95, 8.354], [6.674, 5.241, 5.479], [6.681, 8.557, 22.625], [4.348, 3.18, 19.167], [10.637, 6.819, 22.998], [9.754, 10.252, 19.384], [10.536, 5.065, 18.935], [9.319, 3.349, 19.376], [2.579, 10.315, 23.045], [5.384, 10.306, 22.994], [2.898, 5.06, 21.221], [10.678, 5.07, 21.035], [1.396, 6.545, 18.756], [1.852, 8.742, 17.82], [2.58, 6.809, 23.039], [8.154, 1.56, 21.234], [6.68, 1.558, 22.621], [7.826, 10.311, 23.051], [5.526, 8.715, 18.912], [0.184, 1.562, 21.038], [7.225, 5.165, 17.101], [10.63, 3.322, 22.989], [2.904, 1.56, 21.23], [9.41, 8.604, 17.394], [5.434, 8.552, 21.036], [8.156, 8.565, 21.24], [5.539, 1.433, 18.978], [3.988, 10.854, 15.107], [8.299, 1.065, 14.038], [5.427, 5.056, 21.028], [2.574, 3.314, 23.04], [4.293, 8.797, 17.199], [10.504, 1.634, 18.922], [4.303, 1.241, 17.372], [2.826, 2.864, 17.697], [0.186, 8.576, 21.045], [9.135, 1.478, 17.429], [8.15, 5.066, 21.228], [4.018, 6.809, 21.512], [7.821, 3.311, 23.04], [9.268, 6.815, 21.524], [1.43, 5.063, 22.618], [5.595, 1.533, 15.604], [5.433, 1.553, 21.033], [4.306, 10.266, 19.434], [5.383, 6.802, 22.99], [3.097, 6.934, 17.671], [9.656, 5.191, 17.16], [0.186, 8.391, 18.921], [8.608, 6.861, 16.612], [5.379, 3.31, 22.987], [3.159, 4.879, 17.559], [1.201, 3.403, 18.67], [1.436, 8.565, 22.628], [1.43, 1.564, 22.623], [1.852, 0.933, 18.473], [4.019, 10.31, 21.517], [7.826, 6.808, 23.049], [9.264, 3.315, 21.515], [6.539, 2.639, 17.673], [10.636, 10.323, 23.009], [4.014, 3.31, 21.51], [6.84, 10.35, 18.971], [4.888, 6.341, 16.537], [6.903, 8.025, 17.476], [8.474, 3.374, 16.72], [9.422, 6.819, 19.4], [6.676, 5.059, 22.616], [2.747, 10.375, 16.958], [9.272, 10.315, 21.529], [2.904, 8.562, 21.233], [5.377, 4.573, 17.507], [2.729, 6.012, 14.804], [2.122, 3.239, 13.971], [3.576, 4.312, 14.512], [8.095, 3.38, 12.238], [6.062, 6.46, 12.762], [8.131, 10.18, 17.446], [0.367, 1.388, 13.434], [4.525, 3.399, 16.061], [1.267, 2.781, 12.072], [7.465, 2.496, 13.553], [4.523, 4.338, 12.632], [9.953, 3.177, 15.485], [4.778, 2.648, 12.023], [1.887, 1.801, 16.182], [0.854, 2.405, 14.882], [3.184, 9.744, 14.086], [7.153, 3.036, 15.219], [5.645, 8.055, 15.804], [6.62, 10.428, 16.114], [5.701, 2.011, 13.406], [0.149, 4.31, 12.308], [10.281, 7.312, 15.442]]}, "run_times": ["melt and quench of 2 cells with the learned potential PET-MAD, 64 runs (164 atoms): 2,060 to 5,225 s each on 4 vCPUs (AMD EPYC, Intel Xeon).", "r²SCAN relaxation, 128 runs (164 atoms): 98 to 963 s each on 16 vCPUs (AMD EPYC, Intel Xeon).", "HSE06 single point, 4 runs (164 atoms): 377 to 1,376 s each on 16 vCPUs (AMD EPYC, Intel Xeon)."]}